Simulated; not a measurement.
{"formula": "Cr23C6", "space_group": "Fm-3m", "property": "relaxed structure and ground state", "method": {"name": "r²SCAN+D4", "program": "dft", "in_general": "The crystal is relaxed with density functional theory in a plane-wave PAW code, using r²SCAN+D4, with spin. That is r²SCAN, a meta-GGA functional, with the D4 correction for dispersion forces. DFT starts from a learned potential's guess (PET-MAD or PET-OMat) where that lies near the starting structure, and from the starting structure too where the guess goes far. A few collinear magnetic orders are tried wherever a moment survives, and the relaxation keeps the starting symmetry unless such an order lowers it. All this is at 0 K, for perfectly ordered crystals, without zero-point energy, spin–orbit coupling or a Hubbard U. D4 adds an attraction between pairs of atoms, whose strength goes by their elements, their numbers of neighbours and their estimated charges, and a term for triples. For many elements the pairs' strength can change abruptly with the number of neighbours, which put steps of up to 40 meV per atom in the energies of their measured crystals as we scaled the cells. Such steps turned up with Be, Na, Mg, K, Ca, Cr, Mn, Fe, Co, Ni, Rb, Sr, Tc, Ru, Pd, In, Sn, Cs, Ba, Eu, Re, Os, Tl and Pb, though seldom with some of them. Smaller ones, of up to about 7 meV per atom, also turned up with some of the other elements, most often Mo and W.", "caveats": ["In our tests, without D4, r²SCAN made most magnetic metals' net moments too large, a few by over half. A weak moment can be several times too large, and even a large one may not be real.", "r²SCAN puts the magnetic metals Cr, Fe and Co too low in energy beside many of their compounds, so one that has been made can seem unstable, most of all where that element is among its competing phases. In our tests, the formation energies of CoSb, Co₂P, Zr₂Co, HfCo₂, FeGe, FeSi and Cr₃Si lay about 0.1 to 0.2 eV per atom above measured ones, but those of Pt's alloys with Cr or Fe (CrPt₃, FePt, FePt₃ and Fe₃Pt) lay about as far below."]}, "notes": ["r²SCAN puts the magnetic metals Cr, Fe and Co too low in energy beside many of their compounds, so one that has been made can seem unstable, most of all where that element is among its competing phases. In our tests, the formation energies of CoSb, Co₂P, Zr₂Co, HfCo₂, FeGe, FeSi and Cr₃Si lay about 0.1 to 0.2 eV per atom above measured ones, but those of Pt's alloys with Cr or Fe (CrPt₃, FePt, FePt₃ and Fe₃Pt) lay about as far below.", "In our tests, without D4, r²SCAN made most magnetic metals' net moments too large, a few by over half. A weak moment can be several times too large, and even a large one may not be real.", "The dispersion term of r²SCAN+D4 can change abruptly with an atom's number of neighbours. As we scaled measured crystals' cells, this put steps of up to 41 meV per atom in the energies of some with Cr. We didn't check this crystal or its elements' references for such a step. One could make its cell and energy wrong."], "caution": "Some of these results are doubtful; see the notes after them.", "values": {"volume_Å3_per_atom": 10.35, "density_g_per_cm3": 7.02, "formation_energy_eV_per_atom": 0.075, "band_gap_eV": 0.0, "magnetic_order": "ferrimagnetic", "net_spin_moment_μB_per_formula_unit": 1.65, "largest_atomic_spin_moment_μB": 2.21}, "structure": {"cell": {"a": 10.627}, "sites": [["Cr", "4a", 0, 0, 0], ["Cr", "8c", 0.25, 0.25, 0.25], ["Cr", "32f", 0.3818, 0.3818, 0.3818], ["Cr", "48h", 0, 0.1697, 0.1697], ["C", "24e", 0.2735, 0, 0]], "relaxed_in": "r²SCAN+D4", "starting_structure": "a measured one from the Crystallography Open Database", "before_relaxation": {"space_group": "Fm-3m", "cell": {"a": 10.65}, "sites": [["Cr", "4a", 0, 0, 0], ["Cr", "8c", 0.25, 0.25, 0.25], ["Cr", "32f", 0.3809, 0.3809, 0.3809], ["Cr", "48h", 0, 0.1699, 0.1699], ["C", "24e", 0.2765, 0, 0]]}}, "measured": ["Measured at an unlisted temperature: a = 10.650 Å (Bowman et al., Acta Crystallographica B 28, 3102, 1972; COD 2107332). The relaxed volume is 0.7% smaller. In the measured cell, the relaxed fractional coordinates put every atom within 0.04 Å of its measured place."], "notes_on_the_results": {"notes": ["Relaxed Cr₂₃C₆: space group Fm-3m, 29 atoms in the primitive cell, 10.35 Å³ per atom, 7.02 g/cm³", "Neighbours: Cr1 has 12 Cr at 2.55 Å. Cr2 has 16 Cr (4 at 2.43 and 12 at 2.92 Å). Cr3 has 3 C at 2.12 Å and 10 Cr (1 at 2.43, 3 at 2.51 and 6 at 2.64 Å). Cr4 has 2 C at 2.11 Å (153° apart) and 12 Cr at 2.41 to 2.92 Å. C has 8 Cr (4 at 2.11 and 4 at 2.12 Å) [CCr₈ square antiprism].", "Formation energy: 0.075 eV per atom, from antiferromagnetic bcc Cr (space group Im-3m) and graphite (space group P6_3/mmc).", "Magnetism: undecided, since the lowest states are too close to rank with confidence. One has a net moment of 0.9 μB per formula unit, and the results here are for another, which is ferrimagnetic, with a net moment of 1.65 μB per formula unit (μ₀M = 0.064 T). Spins are opposed in all of the Cr4–Cr4 pairs at 2.41 Å and in all of the Cr2–Cr3 pairs at 2.43 Å. The moments within atomic spheres, whose radii are about 0.4 of each atom's shortest bond and so grow with it, are Cr1 2.17; Cr2 2.07 and −2.21; Cr3 ±1.72, ±1.69 and ±1.64; Cr4 −1.37 to 1.38 μB.", "This is the lowest state found from 99 collinear starts. On one structure close to the final one, rougher runs with fewer k-points give the states these energies in meV per Cr, by the share of pairs that are opposed: this order (all of Cr4–Cr4 at 2.41 Å, all of Cr2–Cr3 at 2.43 Å, all of Cr3–Cr3 at 2.51 Å and half of Cr1–Cr4 at 2.55 Å), −46; all of Cr2–Cr3 at 2.43 Å and all of Cr3–Cr3 at 2.51 Å (1.6 to 2.1 μB on only 48% of the Cr), −43; half of Cr4–Cr4 at 2.41 Å, all of Cr2–Cr3 at 2.43 Å, half of Cr3–Cr3 at 2.51 Å and half of Cr1–Cr4 at 2.55 Å (0.2 to 2.1 μB on Cr), −12.5; none of Cr4–Cr4 at 2.41 Å, all of Cr2–Cr3 at 2.43 Å, none of Cr3–Cr3 at 2.51 Å and all of Cr1–Cr4 at 2.55 Å (0.3 to 2.0 μB on Cr), 0. With each relaxed and with the full k-points, this state lies 28 meV per Cr below the state that parallel spins led to. Some spins of a parallel start turned over by themselves, so there is no relaxed parallel state to compare with. The list leaves out further states, from +3.8 up.", "This order shifts atoms by up to 0.05 Å, which is averaged out in the structure above.", "Band gap (r²SCAN+D4): none, so it is a metal. The density of states at the Fermi level, averaged over about 0.1 eV, is 0.53 per eV per atom. Its spin polarisation is 18%, in favour of the minority spin."]}, "run_times": {"this_calculation": ["The learned potential PET-OMat, first guess at the structure, which DFT may not use (29 atoms): 7 s on 4 vCPUs (Intel Xeon).", "r²SCAN+D4 single point, 10 runs (29 atoms, spin-polarised): from 40 s (3×3×3 k-mesh) to 90 s (5×5×5 k-mesh, light settings) on 4 vCPUs, summing to 10 min.", "r²SCAN+D4 single point, 66 runs (spin-polarised, light settings): from 21 s (29 atoms, 5×5×5 k-mesh) to 13 min (58 atoms, 64 k-points) on 16 vCPUs, summing to 3.5 h.", "r²SCAN+D4 single point, 6 runs (29 atoms, 5×5×5 k-mesh, spin-polarised, light settings): 3.4 to 8.1 min each on 32 vCPUs (AMD EPYC), summing to 32 min.", "r²SCAN+D4 relaxation, 3 runs (29 atoms, 5×5×5 k-mesh, spin-polarised): from 26 s (5 steps) to 6.1 min (15 steps) on 16 vCPUs (AMD EPYC), summing to 12 min.", "r²SCAN+D4 single point, 10 runs (29 atoms, light settings): from 10 s (5×5×5 k-mesh) to 37 s (128 k-points, spin-polarised) on 4 vCPUs, summing to 3.9 min.", "r²SCAN+D4 single point, 14 runs (29 atoms, spin-polarised): from 17 s (5×5×5 k-mesh, light settings) to 3.9 min (300 k-points) on 16 vCPUs, summing to 18 min.", "r²SCAN+D4 single point, with its SCF unconverged, 3 runs (29 atoms, 5×5×5 k-mesh, spin-polarised, light settings): 8.9 to 20 min each on 16 vCPUs, summing to 40 min.", "r²SCAN+D4 single point, with its SCF unconverged (29 atoms, 5×5×5 k-mesh, spin-polarised, light settings): 5.4 min on 4 vCPUs (AMD EPYC).", "r²SCAN+D4 single point with band energies, 2 runs (29 atoms, 7×7×7 k-mesh, spin-polarised): 5.3 min (bands at 211 k-points) and 7.5 min (bands at 210 k-points) on 16 vCPUs.", "Together these used 97 vCPU-hours."]}}